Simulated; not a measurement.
{"formula": "CaPt3As", "space_group": "P4/nmm", "property": "optical response and colour of a metal", "method": {"name": "r²SCAN", "program": "dft", "known_error": "In our tests on 21 metals, its reflectance near 633 nm missed the measured one by 4 percentage points in the median, but by 19 to 28 in copper, TiN and AuAl₂, and in an earlier test by 38 in VN."}, "notes": ["The spectrum is that of independent particles, without local fields or spin–orbit coupling. The free electrons' damping isn't calculated, but taken as 0.1 eV. The transitions between bands are smeared by 0.1 eV, and their lifetimes, which would smooth peaks and dips, are left out.", "A reflectance is a flat surface's at normal incidence, and the colour is that of its mirror reflection in daylight. They and ε are means over polarisations. The film is free-standing and has that mean ε, and the sunlight is AM1.5G. The sphere is far smaller than the wavelength, and a value for a range is a mean over photon energy.", "The lowest plasmon is taken as the first energy at which ε₁ rises through zero with an ε₂ under 2, or under 5 if that zero is sharp. The strongest peak of energy loss can lie far higher. Over 8 eV ε₁ often grazes zero, so the plasmon can be many eV wide, and another zero could have counted. Its energy hasn't been tested against measurement."], "structure": {"origin_choice": 2, "cell": {"a": 5.712, "c": 5.671}, "sites": [["Ca", "2a", 0.75, 0.25, 0], ["Pt", "2c", 0.25, 0.25, 0.1594], ["Pt", "4e", 0, 0, 0.5], ["As", "2c", 0.25, 0.25, 0.7501]], "relaxed_in": "r²SCAN", "starting_structure": "a calculated one, made by putting other elements into a structure from the Materials Project or the Crystallography Open Database and relaxing it with the learned potential PET-OMat"}, "values": {"unscreened_plasma_energy_of_free_electrons_eV": 3.71, "least_unscreened_plasma_energy_over_polarisations_eV": 3.56, "polarisation_of_plasmon_and_onset": "along c", "lowest_plasmon_eV": 13.36, "interband_onset_eV": null, "reflectance_percent": {"450 nm": 55, "550 nm": 57, "633 nm": 57, "650 nm": 57}, "permittivity_at_633_nm": {"ε1": -0.86, "ε2": 24}, "interband_ε2": {"0.5 eV": 33, "0.75 eV": 31, "1 eV": 28, "1.25 eV": 27, "1.5 eV": 31, "2 eV": 24, "3 eV": 11, "5 eV": 6.2}, "plasmonic_quality_−ε1/ε2_at_633_nm": 0.04, "colour_CIELAB": {"L*": 80, "a*": 0, "b*": 2, "C*": 2}, "sunlight_absorbed_by_an_opaque_piece_percent": 43, "daylight_through_a_10_nm_film_percent": 22, "width_of_hyperbolic_range_eV": 0.0, "absorption_of_a_small_sphere_in_water_um2_per_um3": {"400 to 700 nm": 16, "700 to 1350 nm": 4.7}, "mean_interband_ε2_from_800_to_2500_nm": 30}, "ground_state": {"method": "r²SCAN", "program": "dft", "energy_above_hull_meV_per_atom": 18, "magnetic_order": "none"}, "notes_on_the_results": {"notes": ["The free electrons' plasma energy is 3.71 eV (3.6 across c and 4.0 along c). The plasmon is given for light polarised along c, where the crystal conducts best. That polarisation's ε₁ first rises through zero at 0.54 eV, but with an ε₂ of 36 that is too damped to count as a plasmon. The lowest zero that is sharp, or has little loss, is the plasmon at 13.36 eV.", "Up to 8 eV, the mean ε₂ of the transitions between bands has a local peak of 36 at 0.6 eV. For light polarised along c, the ε₂ of the transitions between bands is already over 1 at 0.3 eV, the lowest energy that is looked at, so no onset is given. A clear window, in which it stays under 1 just above the plasmon, is looked for only where the plasmon lies under 5 eV.", "At 633 nm, by axis, ε is 1.5 + 21i across c and −5.6 + 31i along c. Depending on the polarisation, it reflects 53% across c and 64% along c, a contrast of 11 points.", "The absorption of a small sphere of it in water has no strong, clear peak between 0.5 and 5 eV, but rises to 68 μm² per μm³ by 5 eV. The sphere's plasmon needs ε₁ near −3.5 and a small ε₂.", "From 4.02 eV to 5.42 eV, ε₁ is negative for one polarisation and positive for another, and that is the widest of several such stretches. But to count as hyperbolic it has to be larger in size than ε₂ in both, and no such range is 0.05 eV wide. Within that stretch it comes nearest at 4.49 eV, where ε is −0.79 + 6.6i across c and 0.80 + 6.7i along c."]}, "run_times": {"this_property": ["r²SCAN single point with independent-particle optics (10 atoms, 320 k-points, 80-point k-mesh for the optics, 175 bands, k·p interpolation between the k-points): 94 s on 4 vCPUs (AMD EPYC)."]}}